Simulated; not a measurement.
{"formula": "Na2PrHoSe4", "space_group": "P2/m", "property": "effective masses", "method": {"name": "r²SCAN+rVV10 without spin–orbit coupling or phonons, as the bare bands' conductivity masses, averaged over each edge's carriers at 300 K", "program": "Our DFT code and BoltzTraP2 26.3.1", "known_error": "We have no test with 4f electrons in the core, and in our tests against HSE06 with spin–orbit coupling, r²SCAN's mean masses were 8% off for the electrons of 12 semiconductors and 13% off for the holes of nine, which were mostly too light."}, "notes": ["A carrier's mass is the harmonic mean over directions.", "The distance to the next band is the least at one k-point, among the states within 0.1 eV of the edge.", "Real 4f levels, which are left out, can lie within the gap, and then take the place of a band edge.", "Coordinates of k are in the reciprocal axes of the conventional cell.", "The remaining notes are on the crystal's structure and ground state.", "Pr and Ho are calculated as trivalent, with their 4f electrons held in the core, so those moments and levels are left out. Their PAW files are pslibrary's, regenerated with an added f projector that was set by agreement with VASP.", "The gap in r²SCAN+rVV10 is usually too narrow, but the 4f levels that are left out, above all Pr's and Tb's, can really lie inside a wide gap, and make the real one narrower still."], "values": {"electron_mass_mₑ": 0.52, "electron_masses_by_direction_mₑ": {"along b": 0.43, "at 8° from the normal to the bc plane": 0.49, "at 8° from c": 0.73}, "electron_density_of_states_mass_mₑ": 0.9, "effective_density_of_conduction_states_at_300_K_per_cm3": 2.1e+19, "conduction_bottom_at": "zone-boundary point k = (0.5, 0.5, −0.5)", "distance_to_the_next_conduction_band_eV": 0.06, "hole_mass_mₑ": 0.97, "hole_masses_by_direction_mₑ": {"at 2° from a": 0.83, "along b": 0.84, "at 2° from the normal to the ab plane": 1.4}, "hole_density_of_states_mass_mₑ": 1.7, "effective_density_of_valence_states_at_300_K_per_cm3": 5.7e+19, "valence_top_at": "Γ", "distance_to_the_next_valence_band_eV": 0.0}, "structure": {"cell": {"a": 7.254, "b": 4.181, "c": 7.288, "beta": 109.34}, "sites": [["Na", "1a", 0, 0, 0], ["Na", "1e", 0.5, 0.5, 0], ["Pr", "1f", 0, 0.5, 0.5], ["Ho", "1g", 0.5, 0, 0.5], ["Se", "2m", 0.2572, 0, 0.7394], ["Se", "2n", 0.2653, 0.5, 0.266]], "relaxed_in": "r²SCAN+rVV10", "starting_structure": "a calculated one from the Alexandria database"}, "ground_state": {"method": "r²SCAN+rVV10", "program": "our DFT code", "energy_above_hull_meV_per_atom": 9, "magnetic_order_without_4f_moments": "none"}, "notes_on_the_results": {"notes": ["The conduction band comes within 0.02 eV of its bottom at Γ too."]}, "run_times": {"this_property": ["Our DFT code, r²SCAN+rVV10 single point with band energies, 5 runs (8 atoms, 48 k-points): from 8 s (bands at 320 k-points) to 16 s (bands at 291 k-points) on 16 vCPUs, summing to 62 s.", "Our DFT code, r²SCAN+rVV10 single point with band energies (8 atoms, 48 k-points, bands at 14 k-points): 15 s on 4 vCPUs (Intel Xeon).", "BoltzTraP2, band interpolation and Boltzmann transport (8 atoms, 5 bands, 607 irreducible k-points): 29 s on 4 vCPUs (Intel Xeon).", "Together these used 19 vCPU-minutes."]}}